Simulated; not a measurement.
{"formula": "HgGe2S2", "space_group": "R-3m", "property": "refractive index and optical absorption", "method": {"name": "r²SCAN+rVV10 by independent particles, moved to HSE06's gap, without excitons, local fields, phonons or spin–orbit coupling", "program": "dft", "known_error": "In our tests on 54 crystals with direct gaps over 1.2 eV, it missed the refractive index measured below the gap by 3% on average, while Abbe numbers were about a quarter too high, and absorption near the edge was often only half the measured."}, "notes": ["Local fields would lower the index and the absorption most for light polarised perpendicular to its layers. In our tests on four layered semiconductors, that index less the one within the layers was 0.2 to 0.6 too high, so a large birefringence may be half the real one, and a small one many times too small or of the wrong sign. If p, d or f levels of Hg form a band edge, spin–orbit coupling mixes them, which can brighten a weak or forbidden transition, though not one that parity forbids, and can shrink the spread between polarisations.", "Coordinates of k are in the reciprocal axes of the conventional cell."], "caution": "The crystal's structure or ground state is in some doubt; see the notes after the results.", "structure": {"cell": {"a": 3.584, "c": 31.254}, "sites": [["Hg", "3a", 0, 0, 0], ["Ge", "6c", 0, 0, 0.1985], ["S", "6c", 0, 0, 0.4283]], "relaxed_in": "r²SCAN+rVV10", "starting_structure": "a calculated one from the Alexandria database"}, "values": {"refractive_index_at_long_wavelengths": 3.71, "electronic_permittivity": 13.8, "refractive_index_at_589_nm": 4.38, "refractive_index_at_589_nm_by_polarisation": {"across c": 4.57, "along c": 4.01}, "birefringence_at_long_wavelengths": 0.455, "birefringence_at_589_nm": 0.557, "abbe_number": null, "onset_of_direct_absorption_at_1_per_μm_eV": 1.16, "onset_above_band_gap_eV": 0.7, "onset_of_direct_absorption_at_10_per_μm_eV": 1.62, "direct_absorption_at_589_nm_per_μm": 33, "efficiency_of_an_ideal_solar_cell_0.5_μm_thick_by_direct_absorption_percent": 7.9}, "ground_state": {"method": "r²SCAN+rVV10", "program": "dft", "energy_above_hull_meV_per_atom": 58, "magnetic_order": "none"}, "notes_on_the_results": {"notes": ["Every transition is moved up by 0.16 eV, which makes the least direct gap 0.92 eV, as in HSE06. The band gap in HSE06 is 0.45 eV, and without phonons nothing is absorbed between the two.", "The transition across r²SCAN+rVV10's least direct gap, at the zone-boundary point k = (0, 0, 1.5), is weak: its Kane energy 2|p|²/m is 0.33 eV, as a mean over polarisations (0.00 across c and 1.0 along c). The first transition at that point whose mean Kane energy is 1 eV or more lies 0.96 eV higher.", "Some polarisation reaches 1 per μm at 0.96 eV, and at 1.20 eV all of them do, a spread of 0.24 eV. By axis, it is first reached at 1.20 eV across c and 0.96 eV along c.", "Up to 8 eV, the mean ε₂, smoothed by 0.1 eV, has peaks of 15 at 2.4 eV, 14 at 3.5 eV and 16 at 5.1 eV.", "Light of 589 nm lies above the direct gap, so the index there is the real part of a complex one, which we haven't tested and which can change fast with the wavelength. The mean index doesn't rise from 656 nm to 486, where it is 4.50 and 3.71, so it has no Abbe number.", "Sunlight (AM1.5G) offers 66.8 mA/cm² above the band gap of 0.45 eV, of which a film 500 nm thick on a mirror, with no reflection at its front, absorbs 44.6 by direct transitions. With only the radiative loss of a perfect absorber with that gap, a film's efficiency would be 7.9%. With so indirect a gap a real film also absorbs with a phonon's help, as silicon does, and could be far more efficient.", "The onsets share the error of HSE06's gap. In our tests on 27 semiconductors to which it gave under 1 eV, HSE06 missed the measured gap by 0.2 eV on average.", "The remaining notes are on the crystal's structure and ground state.", "In r²SCAN+rVV10, a gap as narrow as this crystal's is often half the real one, or less."]}, "run_times": {"this_property": ["HSE06 single point with band energies, 2 runs (5 atoms, 128 k-points): 11 s (bands at 1 k-point) and 18 s (bands at 3 k-points) on 16 vCPUs (Intel Xeon).", "r²SCAN+rVV10 single point with independent-particle optics (5 atoms, 338 k-points, 169-point k-mesh for the optics, 53 bands, k·p interpolation between the k-points): 24 s on 4 vCPUs (Intel Xeon).", "r²SCAN+rVV10 single point with independent-particle optics (5 atoms, 338 k-points, 1 k-point for the optics, 9 empty bands): 10 s on 4 vCPUs (Intel Xeon).", "Together these used 10 vCPU-minutes."]}}